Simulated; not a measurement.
{"formula": "GaSe2", "space_group": "P1", "property": "point defect", "of": {"defect": "O on Se's site", "site": ["Se", "1a", 0.8427, 0.4184, 0.9709]}, "method": {"name": "HSE06 supercell at one k-point, with the atoms held where r²SCAN+rVV10 left them after a search in PBEsol, and corrected for its size", "program": "VASP 6.6.1, with our DFT code for the band gap and the permittivities, and pydefect 0.10.1 for the correction"}, "notes": ["Charges from +2 to −2 were calculated, in a supercell of 48 atoms whose images lie 10.6 Å apart. There, at one mean-value k-point, away from Γ, VASP relaxed 19 defect structures with PBEsol, and then, with r²SCAN+rVV10, the best at each charge that the defect held. A relaxation stops, often at its first step in the second functional, once it is predicted to gain under 4 meV more in the first or 8 meV in the second, and that gain is counted. One that runs out of steps may have up to 50 meV left. The size correction (after Kumagai and Oba) uses a static permittivity of 8.3 to 17.6 by axis. Of three sites it is on the one that is lowest at a charge of 0, by 0.68 and 0.69 eV in PBEsol. Its other charges were started only there, and on another site its levels may differ. Of the four sites that Se has, only three were calculated.", "An electron that might trap itself beside it wasn't sought. Only the nearest neighbours are listed, so longer bonds may be left out."], "caution": "The crystal's structure or ground state is in some doubt; see the notes after the results.", "structure": {"cell": {"a": 3.849, "b": 6.041, "c": 6.901, "alpha": 69.54, "beta": 87.06, "gamma": 81.91}, "sites": [["Ga", "1a", 0, 0, 0], ["Ga", "1a", 0.324, 0.582, 0.739], ["Se", "1a", 0.1234, 0.9949, 0.6667], ["Se", "1a", 0.4014, 0.4863, 0.4292], ["Se", "1a", 0.4973, 0.8919, 0.2387], ["Se", "1a", 0.8427, 0.4184, 0.9709]], "relaxed_in": "r²SCAN+rVV10", "starting_structure": "a calculated one from the Alexandria database"}, "values": {"host_band_gap_eV": 1.6, "stable_charges": [0, -1], "transition_levels": [{"charges": "0/-1", "above_valence_band_eV": 1.41, "below_conduction_band_eV": 0.19}]}, "ground_state": {"method": "r²SCAN+rVV10", "program": "our DFT code", "energy_above_hull_meV_per_atom": 82, "magnetic_order": "none"}, "notes_on_the_results": {"notes": ["VASP then ran HSE06 on four of the defect's structures and on the perfect cell, with the atoms held. Those are the states that were stable in r²SCAN or might become so, and the hybrid hasn't tested any other charge. The valence-band top is the perfect cell's highest level, moved by r²SCAN's step from its k-point to the true top, and the gap of 1.6 eV is HSE06's by our DFT code.", "As the Fermi level rises through the gap, the defect's charge goes from 0 to −1. (0/−1) lies 1.41 eV above the valence-band top and 0.19 eV below the conduction-band bottom. No positive state was found to be stable in the gap (though the crossing (+1/0) lies only 0.01 eV inside the valence band).", "Counting from the valence-band top, the study from r²SCAN+rVV10's energies, in the same gap, has (0/−1) at 1.23 eV.", "At a charge of 0, it has 3 Ga at 1.95 to 1.98 Å, where Se had 3 Ga at 2.45 to 2.49 Å, and lies 0.7 Å off the site. At a charge of −1, with one unpaired electron and 54% of the atoms' spin on one Se, it has 3 Ga at 1.94 to 1.97 Å, where Se had 3 Ga at 2.45 to 2.49 Å, and lies 0.7 Å off the site.", "The remaining notes are on the crystal's structure and ground state.", "At its size, the gap in r²SCAN+rVV10 is typically 20 to 40% too narrow, by our tests, and can be under half the real one."], "on_the_method": {"known_error": "This sort of defect wasn't checked systematically, but donors' levels deeper than 0.1 eV were 0.3 eV from measured ones on average, and anion vacancies' 0.5 eV."}}, "run_times": {"this_property": ["Our DFT code, r²SCAN single point, 2 runs (6 atoms): 13 s (72 k-points) and 30 s (280 k-points) on 4 vCPUs (AMD EPYC).", "Our DFT code, r²SCAN single point with band energies, 3 runs (6 atoms, 72 k-points): from 17 s (bands at 75 k-points) to 27 s (bands at 216 k-points) on 4 vCPUs (AMD EPYC), summing to 66 s.", "Our DFT code, HSE06 single point with band energies (6 atoms, 112 k-points, bands at 4 k-points): 2.2 min on 16 vCPUs (AMD EPYC).", "Our DFT code, r²SCAN single point with band energies (6 atoms, 144 k-points, bands at 4 k-points): 24 s on 4 vCPUs (Intel Xeon).", "Our DFT code, r²SCAN DFPT Γ-point phonons, permittivity and Born charges with their ground state (6 atoms, 160 k-points, 576-point k-mesh for the density and further k-points of its own for the field's response): 1.9 min on 16 vCPUs (AMD EPYC).", "pydefect, finite-size charge corrections, 19 runs: 2 to 3 s each on 4 vCPUs, summing to 39 s.", "Its runs, timed or not, include those on the perfect crystal, and the semilocal search for the defect's structures."]}}